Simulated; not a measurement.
{"conductor": "Al (fcc)", "boundary": "Σ3 (110)/(114)[1-10] asymmetric tilt boundary", "disorientation_deg": 60.0, "series": ["The resistance of grain boundaries in Al (fcc): the misorientation of the (111) twin, on other planes through [1-10]", "The resistance of the Σ3 (110)/(114)[1-10] asymmetric tilt boundary in cubic conductors"], "method": "Landauer transmission at zero bias between two semi-infinite perfect crystals, from plane-wave PAW DFT in our DFT code, in r²SCAN, PBEsol and LAK (the meta-GGA of Lebeda, Aschebrock and Kümmel), all on one structure. The junction's potential comes from a slab of 108 atoms, with about 15 Å or more of each crystal, k-points that span 38 Å or more, a Gaussian smearing of 0.1 eV and no search for lower electronic states. Each crystal's potential comes from a bulk run of its own. The plane waves fade out smoothly around 300 eV in r²SCAN, 300 eV in PBEsol and 570 eV in LAK. The conductance per area, G, is averaged over the electrons' energies at 300 K, with the atoms at rest, and is summed over 794 inequivalent k-points in r²SCAN, which the program refined. With G₁ and G₂ the perfect crystals' ballistic conductances, the specific resistance is 1/G − (1/G₁ + 1/G₂)/2, a formula that takes the arriving electrons' directions to be randomised. 1 fΩ m² is 10⁻¹⁵ Ω m². In r²SCAN, PBEsol and LAK we left out the program's second self-consistent run, at 300 K and on refined k-points.", "structure_found_by": "The clean boundary is flat, ordered and at 0 K. 778 trials on interatomic potentials, ranked by the learned potential PET-MAD, proposed its forms. r²SCAN relaxed the best in a periodic bicrystal, whose boundaries are about 15 Å apart, and this is the lowest that ended soundly, or the simplest that ties with it. It was then set between two perfect crystals at r²SCAN's lattice, which were held at the offset of that bicrystal's grains, and r²SCAN relaxed the 20 Å between them again, in a slab with about 7 Å or more of each.", "tests": "On 15 ordered grain boundaries in 11 conductors, 25 Å of each crystal in the slab changed the resistance by at most 0.5%. Relaxing a region about 10 Å thicker around each of those boundaries changed its resistance by at most 2%. As a second code, SIESTA with TBtrans repeated 200 of our smaller ordered boundaries in PBEsol, on the same structures and by the same formula. Of those, 95 had a guest, and 183 were drawn at random. It gave no result on 2 more. Our DFT code's whole resistance differed from SIESTA's by a median 1.3%, and by at most 20%.", "lab_check": "This method missed its lab check. As a share of what measured polycrystals show for each boundary crossed, which is itself uncertain by up to twofold, the median resistance of clean coincidence boundaries was about 90% in Al, 20% in Cu and 20% in Ni. Against less certain measurements it was about 50% in Au and 80% in Mo. Aluminium's coherent twin resisted 9 times as much as in its one measurement, in each of two programs. Earlier studies by this method missed too, as real boundaries in bulk metals resisted more than the calculated ones.", "results": {"r²SCAN": {"specific_resistance_fOhm_m2": 0.251, "conductance_per_fOhm_m2": 1.039, "perfect_crystal's_ballistic_conductance_per_fOhm_m2": {"lower grain": 1.37, "upper grain": 1.44}, "percent_of_channels_reflected": {"lower grain": 24.1, "upper grain": 28.1}, "percent_that_must_reflect_for_want_of_a_channel_at_the_same_wavevector_of_this_cell": {"lower grain": 9.0, "upper grain": 13.0}, "program's_estimate_of_the_k_sum's_error_in_the_conductance_percent": 0.5}, "PBEsol": {"specific_resistance_fOhm_m2": 0.228, "conductance_per_fOhm_m2": 1.11, "perfect_crystal's_ballistic_conductance_per_fOhm_m2": {"lower grain": 1.45, "upper grain": 1.52}, "percent_of_channels_reflected": {"lower grain": 23.5, "upper grain": 27.2}, "percent_that_must_reflect_for_want_of_a_channel_at_the_same_wavevector_of_this_cell": {"lower grain": 8.0, "upper grain": 13.0}, "program's_estimate_of_the_k_sum's_error_in_the_conductance_percent": 0.4}, "LAK": {"specific_resistance_fOhm_m2": 0.255, "conductance_per_fOhm_m2": 1.018, "perfect_crystal's_ballistic_conductance_per_fOhm_m2": {"lower grain": 1.34, "upper grain": 1.42}, "percent_of_channels_reflected": {"lower grain": 23.9, "upper grain": 28.1}, "percent_that_must_reflect_for_want_of_a_channel_at_the_same_wavevector_of_this_cell": {"lower grain": 9.0, "upper grain": 14.0}, "program's_estimate_of_the_k_sum's_error_in_the_conductance_percent": 0.4}}, "range_across_methods_as_percent_of_their_mean": 11.0, "resistivity_that_one_such_boundary_across_a_line_every_10_nm_would_add_uOhm_cm": {"r²SCAN": 2.51, "PBEsol": 2.28, "LAK": 2.55}, "copper_calculated_likewise": {"boundary": "Σ3 (110)/(114)[1-10] asymmetric tilt boundary", "specific_resistance_fOhm_m2": {"r²SCAN": 0.0971, "PBEsol": 0.0963, "LAK": 0.1}, "this_boundary's_over_that": {"r²SCAN": 2.6, "PBEsol": 2.4, "LAK": 2.5}}, "the_boundary": {"about": "In r²SCAN, for the clean boundary in the periodic bicrystal. A bond joins atoms within 3.41 Å. An atom is disturbed if its neighbours lie, as a root mean square, over a tenth of the shortest bond from their places in either grain.", "lattice_constants_A": [3.995, 3.995, 3.995], "energy_J_m2": 0.368, "excess_volume_A3_per_A2": 0.24, "repeat's_area_A2": 33.9, "the_boundary's_plane_is": "no mirror or glide plane", "disturbed_atoms_per_nm2": 26.6, "net_bonds_missing_per_nm2": 3.0, "shortest_distances_A": {"bicrystal": {"Al–Al": 2.73}, "bulk": {"Al–Al": 2.82}}}, "its_electrons": {"method": "r²SCAN", "percent_reflected_at_0.15_eV_below_the_Fermi_level_at_it_and_0.15_eV_above": [24, 26, 27]}, "structure": {"repeat_in_the_plane_A": [[2.8246, 0.0, 0.0], [0.0, 11.984, 0.0]], "lower_crystal": {"fills_the_heights_below_A": 5.276, "vectors_A": [[-2.8246, 0.0, 0.0], [0.0, -3.9947, 0.0], [1.4123, 1.9973, 1.4123]], "atoms_A": [["Al", 2.118, 4.993, 7.394]]}, "atoms_between_A": [["Al", 0.706, 2.993, 6.009], ["Al", 0.706, 10.997, 6.011], ["Al", 0.706, 6.988, 5.996], ["Al", 2.118, 4.987, 7.411], ["Al", 2.118, 1.008, 7.438], ["Al", 2.118, 8.996, 7.409], ["Al", 0.706, 6.994, 8.801], ["Al", 0.706, 11.002, 8.835], ["Al", 0.706, 2.992, 8.852], ["Al", 2.118, 9.033, 10.23], ["Al", 2.118, 4.972, 10.218], ["Al", 2.118, 1.005, 10.286], ["Al", 0.706, 6.999, 11.577], ["Al", 0.706, 11.088, 11.719], ["Al", 0.706, 2.929, 11.731], ["Al", 2.118, 4.954, 12.97], ["Al", 2.118, 8.984, 13.004], ["Al", 2.118, 1.236, 13.492], ["Al", 0.706, 6.867, 14.348], ["Al", 0.706, 10.937, 14.462], ["Al", 0.706, 3.748, 15.0], ["Al", 2.118, 8.771, 15.755], ["Al", 0.706, 1.216, 16.043], ["Al", 2.118, 5.882, 16.527], ["Al", 0.706, 10.661, 17.179], ["Al", 2.118, 3.256, 17.446], ["Al", 0.706, 7.912, 18.017], ["Al", 2.118, 0.667, 18.48], ["Al", 0.706, 5.265, 18.902], ["Al", 2.118, 9.933, 19.457], ["Al", 0.706, 2.645, 19.859], ["Al", 2.118, 7.272, 20.362], ["Al", 0.706, 11.954, 20.84], ["Al", 2.118, 4.626, 21.289], ["Al", 0.706, 9.281, 21.789], ["Al", 2.118, 1.972, 22.232], ["Al", 0.706, 6.617, 22.712], ["Al", 2.118, 11.288, 23.184], ["Al", 0.706, 3.957, 23.646], ["Al", 2.118, 8.62, 24.121], ["Al", 0.706, 1.3, 24.585], ["Al", 2.118, 5.951, 25.061], ["Al", 0.706, 10.617, 25.526]], "upper_crystal": {"fills_the_heights_above_A": 25.762, "vectors_A": [[2.8246, 0.0, 0.0], [0.0, 11.984, 0.0], [-1.4123, 4.6604, 0.4708]], "atoms_A": [["Al", 0.706, 6.614, 22.702]]}}, "run_times": ["r²SCAN relaxation between two leads, in our DFT code (73 atoms): 20 s on 32 vCPUs (AMD EPYC).", "r²SCAN transmission in our DFT code (108 atoms): 333 s on 32 vCPUs (AMD EPYC).", "PBEsol transmission in our DFT code (108 atoms): 808 s on 32 vCPUs (AMD EPYC 9755).", "LAK transmission in our DFT code (108 atoms): 1,338 s on 32 vCPUs (AMD EPYC 9755)."]}